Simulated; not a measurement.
{"formula": "C7H5ClO2Ru", "space_group": "P2_1/c", "property": "refractive index and optical absorption", "method": {"name": "r²SCAN+rVV10 by independent particles, moved to HSE06's gap, without excitons, local fields, phonons or spin–orbit coupling", "program": "dft", "known_error": "In our tests on three crystals of molecules or rare-gas atoms the refractive index was 6 to 9% too high, partly because their relaxed cells are denser than the measured ones."}, "notes": ["If this gap lies between the filled and the empty d levels of Ru, excitations within that shell can absorb light far below it.", "The onsets rest on HSE06's gap, which is too narrow in such crystals, and leave out excitons, which lower a real edge and so take back much of that error, or reverse it. In our two tests, that gap lay 0.3 and 0.4 eV above the measured edge of absorption.", "Coordinates of k are in the reciprocal axes of the conventional cell.", "The remaining notes are on the crystal's structure and ground state.", "In a crystal of molecules, the gap in r²SCAN+rVV10 was typically 35 to 45% narrower than by G₀W₀ in our tests."], "structure": {"cell": {"a": 6.449, "b": 10.377, "c": 11.846, "beta": 97.42}, "sites": [["Ru", "4e", 0.058, 0.2403, 0.4167], ["H", "4e", 0.1174, 0.6817, 0.3798], ["H", "4e", 0.2064, 0.574, 0.9504], ["H", "4e", 0.1867, 0.5258, 0.5637], ["H", "4e", 0.312, 0.6716, 0.7463], ["H", "4e", 0.3153, 0.5808, 0.1777], ["C", "4e", 0.1694, 0.7118, 0.4662], ["C", "4e", 0.2158, 0.6585, 0.0043], ["C", "4e", 0.2048, 0.6293, 0.563], ["C", "4e", 0.2258, 0.1285, 0.8702], ["C", "4e", 0.2698, 0.7069, 0.6609], ["C", "4e", 0.2772, 0.663, 0.1233], ["C", "4e", 0.2648, 0.1902, 0.5333], ["O", "4e", 0.3244, 0.0428, 0.8466], ["O", "4e", 0.3804, 0.1594, 0.6105], ["Cl", "4e", 0.1745, 0.089, 0.2831]], "relaxed_in": "r²SCAN+rVV10", "starting_structure": "a measured one from the Crystallography Open Database"}, "values": {"refractive_index_at_long_wavelengths": 1.85, "electronic_permittivity": 3.41, "refractive_index_at_589_nm": 1.89, "refractive_index_at_589_nm_by_polarisation": {"along b": 1.83, "at 3° from c": 1.84, "nearly perpendicular to the bc plane": 2.0}, "birefringence_at_long_wavelengths": 0.146, "birefringence_at_589_nm": 0.171, "abbe_number": 27, "onset_of_direct_absorption_at_1_per_μm_eV": 4.09, "onset_above_band_gap_eV": 0.03, "onset_of_direct_absorption_at_10_per_μm_eV": 4.84, "direct_absorption_at_589_nm_per_μm": 0, "efficiency_of_an_ideal_solar_cell_0.5_μm_thick_by_direct_absorption_percent": 0.0}, "ground_state": {"method": "r²SCAN+rVV10", "program": "dft", "energy_above_hull_meV_per_atom": 228, "magnetic_order": "none"}, "notes_on_the_results": {"notes": ["Every transition is moved up by 1.07 eV, which makes the least direct gap 4.08 eV, as in HSE06. That is also its band gap, to within 0.02 eV.", "The transition across r²SCAN+rVV10's least direct gap, at the zone-boundary point k = (0.5, 0, 0), is weak: its Kane energy 2|p|²/m is 0.06 eV, as a mean over polarisations. That is summed over the 3 transitions within about 0.03 eV of the lowest. The first transition at that point whose mean Kane energy is 1 eV or more lies 1.13 eV higher.", "Some polarisation reaches 1 per μm at 4.08 eV, and at 4.17 eV all of them do, a spread of 0.09 eV. The first polarisation lies at 20° from c and the last nearly perpendicular to the bc plane, 66° apart.", "Up to 11 eV, the mean ε₂, smoothed by 0.1 eV, has 7 peaks, of which the lowest in energy and the most prominent are 2.2 at 5.3 eV, 3.1 at 6.0 eV, 6.5 at 6.7 eV and 2.5 at 10.7 eV.", "The remaining notes are on the crystal's structure and ground state.", "Its volume ends 8% smaller than in the measured structure from which it began. The calculation leaves out thermal and zero-point expansion."]}, "run_times": {"this_property": ["HSE06 single point with band energies (64 atoms, 18 k-points, bands at 7 k-points): 57 s on 32 vCPUs (Intel Xeon).", "r²SCAN+rVV10 single point with independent-particle optics (64 atoms, 24 k-points, 12-point k-mesh for the optics, 331 bands, k·p interpolation between the k-points): 1.9 min on 16 vCPUs (Intel Xeon).", "r²SCAN+rVV10 single point with independent-particle optics (64 atoms, 24 k-points, 1 k-point for the optics, 115 empty bands): 57 s on 16 vCPUs (Intel Xeon).", "Together these used 76 vCPU-minutes."]}}